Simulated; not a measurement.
{"formula": "Ba2MgC6O6N6", "space_group": "R-3", "property": "Seebeck coefficient against doping and temperature", "of": {"carriers": "holes"}, "method": {"name": "Boltzmann equation at a constant relaxation time, on HSE06's bands with spin–orbit coupling, as our own script fitted them to its levels and r²SCAN's", "program": "The DFT code and BoltzTraP2 26.3.1"}, "notes": ["BoltzTraP2 interpolated the bands from 126 k-points that symmetry leaves distinct, and misses further points near the edges by about 1 meV.", "Each mass is that of one parabolic band with as many holes and the same conductivity or Seebeck coefficient.", "The values without an axis are for grains of all orientations side by side.", "While one sign of carrier conducts, the coefficient depends on how the relaxation time changes with energy, and not on its length. The second set of values has scattering in proportion to the density of states, which in doped crystals missed measurements by more, nearly always falling short, and sometimes had the wrong sign.", "Doping only moves the Fermi level in the static crystal's bands, which is crude at 10²¹ per cm³. Phonon drag and polarons are left out, and whether the crystal can be so doped or so heated isn't calculated.", "The remaining notes are on the crystal's structure and ground state.", "The gap in r²SCAN is typically 20 to 30% too narrow, by our tests."], "caution": "Some of these results are doubtful; see the notes after them.", "structure": {"cell": {"a": 6.986, "c": 16.975}, "sites": [["Ba", "6c", 0, 0, 0.216], ["Mg", "3a", 0, 0, 0], ["C", "18f", 0.0583, 0.2121, 0.5896], ["O", "18f", 0.0265, 0.7772, 0.0778], ["N", "18f", 0.0595, 0.219, 0.4101]], "relaxed_in": "r²SCAN", "starting_structure": "a measured one from the Crystallography Open Database"}, "values": {"net_doping_per_cm3": [1e+18, 1e+19, 1e+20, 1e+21], "seebeck_coefficient_microvolt_per_K": {"300 K": [779, 580, 382, 182], "600 K": [824, 626, 427, 228], "900 K": [846, 648, 450, 250]}, "seebeck_coefficient_with_scattering_by_density_of_states_microvolt_per_K": {"300 K": [771, 572, 375, 185], "600 K": [832, 634, 435, 237], "900 K": [856, 658, 459, 260]}, "seebeck_coefficient_by_axis_microvolt_per_K": {"a": {"300 K": [784, 586, 387, 186], "600 K": [826, 628, 429, 229], "900 K": [849, 651, 452, 252]}, "c": {"300 K": [767, 568, 370, 173], "600 K": [820, 622, 423, 225], "900 K": [840, 642, 443, 243]}}, "conductivity_over_relaxation_time_1e18_per_ohm_m_s": {"300 K": [0.004, 0.04, 0.4, 3.7], "600 K": [0.0032, 0.032, 0.32, 3.0], "900 K": [0.0027, 0.027, 0.27, 2.6]}, "conductivity_over_relaxation_time_by_axis_1e18_per_ohm_m_s": {"a": {"300 K": [0.0041, 0.041, 0.41, 3.9], "600 K": [0.0033, 0.033, 0.33, 3.2], "900 K": [0.0029, 0.029, 0.29, 2.8]}, "c": {"300 K": [0.0037, 0.037, 0.37, 3.4], "600 K": [0.0028, 0.028, 0.28, 2.7], "900 K": [0.0023, 0.023, 0.23, 2.2]}}, "fermi_level_below_the_valence_band_top_eV": {"300 K": [-0.18, -0.12, -0.06, 0.01], "600 K": [-0.41, -0.29, -0.17, -0.04], "900 K": [-0.64, -0.46, -0.28, -0.1]}, "conductivity_mass_in_electron_masses": {"300 K": [7.1, 7.1, 7.1, 7.5], "600 K": [8.9, 8.9, 8.9, 9.3], "900 K": [10, 10, 10, 11]}, "seebeck_mass_in_electron_masses": {"300 K": [9.1, 9.1, 9.0, 8.2], "600 K": [6.5, 6.5, 6.4, 6.1], "900 K": [5.1, 5.1, 5.1, 4.9]}, "highest_power_factor_over_relaxation_time_1e10_W_per_m_K2_s": {"300 K": 12, "600 K": 16, "900 K": 16}, "doping_at_that_power_factor_per_cm3": {"300 K": 1e+21, "600 K": 1e+21, "900 K": 1e+21}, "seebeck_coefficient_at_that_power_factor_microvolt_per_K": {"300 K": 186, "600 K": 228, "900 K": 250}, "gap_of_these_bands_eV": 5.69}, "ground_state": {"method": "r²SCAN", "program": "dft", "energy_above_hull_meV_per_atom": 2, "magnetic_order": "none"}, "notes_on_the_results": {"notes": ["The holes are so heavy that they may hop rather than move in bands, which the calculation assumes.", "The bands are r²SCAN's, corrected by a fit to HSE06's own levels at 34 k-points. Near the edges the fit misses a point that is left out of it by about 7 meV, on average.", "The bands have a gap of 5.69 eV, against a gap of 4.75 eV in r²SCAN with spin–orbit coupling.", "Within 0.3 eV of their top, the valence bands have maxima at the zone-boundary point k = (0, 0.5, 1) (3 valleys) and at a point near k = (0.25, 0.04, 1.25) (one valley, 0.11 eV lower). Here k is in the reciprocal axes of the conventional cell. Valleys with a barrier of under 15 meV between them count as one.", "The highest power factor is sought among the dopings of 10¹⁷ to 10²¹ per cm³ that give the coefficient the carriers' own sign, and leave the Fermi level within 0.5 eV of the gap. At 600 and 900 K it is still rising at one of those limits."], "on_the_method": {"known_error": "In our only tests with gaps over 1 eV in r²SCAN, on three oxides and TiCoSb, whose gaps reach 2.2 eV, it fell short of all 14 measured coefficients, typically by a third."}}, "run_times": {"this_property": ["r²SCAN+SOC single point with band energies, 4 runs (21 atoms, 50 k-points): from 10 s (bands at 4 k-points) to 52 s (bands at 112 k-points) on 16 vCPUs (AMD EPYC), summing to 98 s.", "Gaussian-process model of a hybrid's correction to the bands, 3 runs: 2 s each on 4 vCPUs (AMD EPYC), summing to 6 s.", "HSE06+SOC single point with band energies, 2 runs (21 atoms, 16 k-points, light settings): 2.2 min (bands at 12 k-points) and 3.2 min (bands at 18 k-points) on 16 vCPUs (AMD EPYC).", "BoltzTraP2, band interpolation and Boltzmann transport (21 atoms, 14 bands, 126 irreducible k-points): 10 s on 4 vCPUs (AMD EPYC).", "BoltzTraP2, band interpolation and search for valleys (21 atoms, 14 bands, 126 irreducible k-points): 3 s on 4 vCPUs (AMD EPYC).", "Together these used 1.9 vCPU-hours."]}}